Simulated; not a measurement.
{"material": "amorphous Lu₁O₁.₀₉N₀.₂₇ on 4H-SiC", "family": "amorphous insulators on GaN and silicon carbide", "design": {"channel": "4H-SiC", "host": "Lu", "guest": null, "share": 0.2, "nitrogen": 0.2}, "what": "one periodic stack of amorphous Lu₁O₁.₀₉N₀.₂₇ and 4H-SiC(0001), with two interfaces", "formula": "Lu41C120H24N13O54Si120", "method": "Quenched from the melt with the learned potential PET-MAD, and partly relaxed in r²SCAN with the channel's inner planes held. The barriers use this stack's line-up, HSE06 edges for the channel, and dielectric-dependent PBE0 edges for the vibrating glass. The channel is two mirrored halves, whose backs are capped with hydrogen and face each other across a gap.", "check_against_measurements": {"summary": "Barriers for holes were compared with 18 photoemission values from three groups, mostly of simple oxides on GaN. A change of insulator within one group's values was 0.63 eV off, against 1.03 eV for predicting no change, but among the metal oxides alone it was hardly better than predicting no change. Barriers for electrons failed the same check (1.6 eV off, no better than no change), and oxynitrides, the interface's own dipole and the other properties are unchecked.", "properties": {"barrier for holes": {"bar": "missed, with an error in a change of 0.63 eV, where 0.5 was allowed and predicting no change gives 1.03", "least_change_taken_as_resolved": "0.65 eV"}}, "failed": {"barrier for electrons": "an error in a change of 1.63 eV, against a bar of 0.50 and 1.60 for predicting no change"}}, "known_limit": "Against 12 measured cases on GaN and SiC, ten of this method's conduction edges were within about 0.8 eV, as often high as low. MgO's was about 3 eV too low, and that of an oxide of Al and Ti 1.5 eV too high. So a change in the barrier for electrons between insulators was no better than predicting none.", "caveats": ["By our own rule, a cell is partly crystallised if its cations' strongest Bragg peak is over half a perfect crystal's. Glassy ones have 0.15 to 0.4 of it, and some lie between.", "The hybrid's gaps of these glasses can miss those of real films by about 2 eV either way. Silica's is 9.9 eV against a measured 8.9 (Afanas'ev and Stesmans, 2000), and MgO's barriers on GaN are 2.3 eV for holes and 0.1 for electrons, against a measured 1.2 and 2.8 (Supardan and colleagues, 2019)."], "quench_ps": 13.8, "partly_crystallised": false, "strongest_bragg_peak_of_the_cations": 0.257, "barriers_ev": {"electrons": -0.261, "holes": 0.894}, "r2scan_gap_at_one_k_point_ev": 0.766, "largest_force_left_ev_angstrom": 0.215, "structure_from_learned_potential": {"lattice_angstrom": [[9.228, 5.328, 0.0], [-9.228, 5.328, 0.0], [0.0, 0.0, 46.88]], "sites_fractional": [["Si", 0.002, 0.5061, 0.5873], ["Si", 0.1618, 0.8384, 0.5869], ["Si", 0.0007, 0.001, 0.5816], ["Si", 0.1685, 0.3339, 0.5852], ["Si", 0.3337, 0.6712, 0.5852], ["Si", 0.3325, 0.1652, 0.583], ["Si", 0.5001, 0.5038, 0.583], ["Si", 0.6703, 0.8418, 0.584], ["Si", 0.497, 0.9997, 0.5836], ["Si", 0.6685, 0.336, 0.5864], ["Si", 0.8293, 0.6686, 0.5855], ["Si", 0.8412, 0.1737, 0.5847], ["C", 0.1674, 0.6719, 0.5724], ["C", 0.3316, 0.0, 0.5704], ["C", 0.1676, 0.1685, 0.5703], ["C", 0.3324, 0.5027, 0.5714], ["C", 0.5003, 0.8353, 0.5706], ["C", 0.5009, 0.3353, 0.5713], ["C", 0.6659, 0.6712, 0.5708], ["C", 0.8364, 0.0059, 0.5706], ["C", 0.6688, 0.1683, 0.5721], ["C", 0.8335, 0.5025, 0.572], ["C", 0.9959, 0.8325, 0.5707], ["C", 0.0042, 0.3392, 0.5716], ["Si", 0.1665, 0.6676, 0.5318], ["Si", 0.3327, 0.9993, 0.5307], ["Si", 0.1664, 0.1667, 0.5303], ["Si", 0.3326, 0.5006, 0.531], ["Si", 0.4995, 0.8332, 0.5308], ["Si", 0.5007, 0.3337, 0.531], ["Si", 0.6666, 0.6673, 0.5308], ["Si", 0.8338, 0.001, 0.5304], ["Si", 0.6673, 0.1674, 0.5314], ["Si", 0.8336, 0.5004, 0.5317], ["Si", 0.9993, 0.8327, 0.5308], ["Si", 0.0008, 0.3349, 0.5314], ["C", 0.1667, 0.5, 0.5175], ["C", 0.3333, 0.8333, 0.5175], ["C", 0.1667, 1.0, 0.5175], ["C", 0.3333, 0.3333, 0.5175], ["C", 0.5, 0.6667, 0.5175], ["C", 0.5, 0.1667, 0.5175], ["C", 0.6667, 0.5, 0.5175], ["C", 0.8333, 0.8333, 0.5175], ["C", 0.6667, 1.0, 0.5175], ["C", 0.8333, 0.3333, 0.5175], ["C", 0.0, 0.6667, 0.5175], ["C", 0.0, 0.1667, 0.5175], ["Si", 0.1667, 0.5, 0.4771], ["Si", 0.3333, 0.8333, 0.4771], ["Si", 0.1667, 1.0, 0.4771], ["Si", 0.3333, 0.3333, 0.4771], ["Si", 0.5, 0.6667, 0.4771], ["Si", 0.5, 0.1667, 0.4771], ["Si", 0.6667, 0.5, 0.4771], ["Si", 0.8333, 0.8333, 0.4771], ["Si", 0.6667, 1.0, 0.4771], ["Si", 0.8333, 0.3333, 0.4771], ["Si", 0.0, 0.6667, 0.4771], ["Si", 0.0, 0.1667, 0.4771], ["C", 0.1667, 0.6667, 0.4637], ["C", 0.3333, 0.0, 0.4637], ["C", 0.1667, 0.1667, 0.4637], ["C", 0.3333, 0.5, 0.4637], ["C", 0.5, 0.8333, 0.4637], ["C", 0.5, 0.3333, 0.4637], ["C", 0.6667, 0.6667, 0.4637], ["C", 0.8333, 0.0, 0.4637], ["C", 0.6667, 0.1667, 0.4637], ["C", 0.8333, 0.5, 0.4637], ["C", 0.0, 0.8333, 0.4637], ["C", 0.0, 0.3333, 0.4637], ["Si", 0.1667, 0.6667, 0.4234], ["Si", 0.3333, 0.0, 0.4234], ["Si", 0.1667, 0.1667, 0.4234], ["Si", 0.3333, 0.5, 0.4234], ["Si", 0.5, 0.8333, 0.4234], ["Si", 0.5, 0.3333, 0.4234], ["Si", 0.6667, 0.6667, 0.4234], ["Si", 0.8333, 0.0, 0.4234], ["Si", 0.6667, 0.1667, 0.4234], ["Si", 0.8333, 0.5, 0.4234], ["Si", 0.0, 0.8333, 0.4234], ["Si", 0.0, 0.3333, 0.4234], ["C", 1.0, 0.5, 0.4101], ["C", 0.1667, 0.8333, 0.4101], ["C", 0.0, 0.0, 0.4101], ["C", 0.1667, 0.3333, 0.4101], ["C", 0.3333, 0.6667, 0.4101], ["C", 0.3333, 0.1667, 0.4101], ["C", 0.5, 0.5, 0.4101], ["C", 0.6667, 0.8333, 0.4101], ["C", 0.5, 1.0, 0.4101], ["C", 0.6667, 0.3333, 0.4101], ["C", 0.8333, 0.6667, 0.4101], ["C", 0.8333, 0.1667, 0.4101], ["Si", 1.0, 0.5, 0.3697], ["Si", 0.1667, 0.8333, 0.3697], ["Si", 0.0, 0.0, 0.3697], ["Si", 0.1667, 0.3333, 0.3697], ["Si", 0.3333, 0.6667, 0.3697], ["Si", 0.3333, 0.1667, 0.3697], ["Si", 0.5, 0.5, 0.3697], ["Si", 0.6667, 0.8333, 0.3697], ["Si", 0.5, 1.0, 0.3697], ["Si", 0.6667, 0.3333, 0.3697], ["Si", 0.8333, 0.6667, 0.3697], ["Si", 0.8333, 0.1667, 0.3697], ["C", 0.1667, 0.6667, 0.3563], ["C", 0.3333, 0.0, 0.3563], ["C", 0.1667, 0.1667, 0.3563], ["C", 0.3333, 0.5, 0.3563], ["C", 0.5, 0.8333, 0.3563], ["C", 0.5, 0.3333, 0.3563], ["C", 0.6667, 0.6667, 0.3563], ["C", 0.8333, 0.0, 0.3563], ["C", 0.6667, 0.1667, 0.3563], ["C", 0.8333, 0.5, 0.3563], ["C", 0.0, 0.8333, 0.3563], ["C", 0.0, 0.3333, 0.3563], ["H", 0.1667, 0.6667, 0.3335], ["H", 0.3333, 0.0, 0.3335], ["H", 0.1667, 0.1667, 0.3335], ["H", 0.3333, 0.5, 0.3335], ["H", 0.5, 0.8333, 0.3335], ["H", 0.5, 0.3333, 0.3335], ["H", 0.6667, 0.6667, 0.3335], ["H", 0.8333, 0.0, 0.3335], ["H", 0.6667, 0.1667, 0.3335], ["H", 0.8333, 0.5, 0.3335], ["H", 0.0, 0.8333, 0.3335], ["H", 0.0, 0.3333, 0.3335], ["Si", 0.9992, 0.5052, 0.9992], ["Si", 0.1655, 0.8343, 0.9996], ["Si", 0.0002, 0.0004, 0.0076], ["Si", 0.1702, 0.3366, 0.999], ["Si", 0.332, 0.6672, 0.9977], ["Si", 0.3364, 0.1659, 0.9989], ["Si", 0.4991, 0.4995, 0.9995], ["Si", 0.6698, 0.8391, 0.0003], ["Si", 0.5005, 0.0, 0.9996], ["Si", 0.6678, 0.3352, 0.999], ["Si", 0.8285, 0.6669, 0.999], ["Si", 0.8388, 0.1731, 0.9991], ["C", 0.1667, 0.6691, 0.013], ["C", 0.3334, 0.0002, 0.0131], ["C", 0.1692, 0.1683, 0.0126], ["C", 0.3338, 0.5009, 0.0131], ["C", 0.4998, 0.8341, 0.013], ["C", 0.4996, 0.3332, 0.0129], ["C", 0.6647, 0.6682, 0.0132], ["C", 0.8361, 0.0049, 0.0139], ["C", 0.6684, 0.1675, 0.0129], ["C", 0.8324, 0.5022, 0.0131], ["C", 0.9981, 0.8324, 0.0137], ["C", 0.0041, 0.3385, 0.0126], ["Si", 0.1671, 0.6669, 0.0532], ["Si", 0.334, 0.0, 0.0534], ["Si", 0.168, 0.1679, 0.0542], ["Si", 0.3334, 0.5008, 0.0533], ["Si", 0.4992, 0.8329, 0.0533], ["Si", 0.5002, 0.3333, 0.0533], ["Si", 0.6655, 0.6661, 0.0534], ["Si", 0.833, 0.0009, 0.0546], ["Si", 0.667, 0.167, 0.0532], ["Si", 0.8329, 0.5, 0.0533], ["Si", 0.9995, 0.8322, 0.0544], ["Si", 0.0009, 0.3352, 0.0532], ["C", 0.1667, 0.5, 0.067], ["C", 0.3333, 0.8333, 0.067], ["C", 0.1667, 1.0, 0.067], ["C", 0.3333, 0.3333, 0.067], ["C", 0.5, 0.6667, 0.067], ["C", 0.5, 0.1667, 0.067], ["C", 0.6667, 0.5, 0.067], ["C", 0.8333, 0.8333, 0.067], ["C", 0.6667, 1.0, 0.067], ["C", 0.8333, 0.3333, 0.067], ["C", 0.0, 0.6667, 0.067], ["C", 0.0, 0.1667, 0.067], ["Si", 0.1667, 0.5, 0.1074], ["Si", 0.3333, 0.8333, 0.1074], ["Si", 0.1667, 1.0, 0.1074], ["Si", 0.3333, 0.3333, 0.1074], ["Si", 0.5, 0.6667, 0.1074], ["Si", 0.5, 0.1667, 0.1074], ["Si", 0.6667, 0.5, 0.1074], ["Si", 0.8333, 0.8333, 0.1074], ["Si", 0.6667, 1.0, 0.1074], ["Si", 0.8333, 0.3333, 0.1074], ["Si", 0.0, 0.6667, 0.1074], ["Si", 0.0, 0.1667, 0.1074], ["C", 0.1667, 0.6667, 0.1209], ["C", 0.3333, 0.0, 0.1209], ["C", 0.1667, 0.1667, 0.1209], ["C", 0.3333, 0.5, 0.1209], ["C", 0.5, 0.8333, 0.1209], ["C", 0.5, 0.3333, 0.1209], ["C", 0.6667, 0.6667, 0.1209], ["C", 0.8333, 0.0, 0.1209], ["C", 0.6667, 0.1667, 0.1209], ["C", 0.8333, 0.5, 0.1209], ["C", 0.0, 0.8333, 0.1209], ["C", 0.0, 0.3333, 0.1209], ["Si", 0.1667, 0.6667, 0.1611], ["Si", 0.3333, 0.0, 0.1611], ["Si", 0.1667, 0.1667, 0.1611], ["Si", 0.3333, 0.5, 0.1611], ["Si", 0.5, 0.8333, 0.1611], ["Si", 0.5, 0.3333, 0.1611], ["Si", 0.6667, 0.6667, 0.1611], ["Si", 0.8333, 0.0, 0.1611], ["Si", 0.6667, 0.1667, 0.1611], ["Si", 0.8333, 0.5, 0.1611], ["Si", 0.0, 0.8333, 0.1611], ["Si", 0.0, 0.3333, 0.1611], ["C", 1.0, 0.5, 0.1744], ["C", 0.1667, 0.8333, 0.1744], ["C", 0.0, 0.0, 0.1744], ["C", 0.1667, 0.3333, 0.1744], ["C", 0.3333, 0.6667, 0.1744], ["C", 0.3333, 0.1667, 0.1744], ["C", 0.5, 0.5, 0.1744], ["C", 0.6667, 0.8333, 0.1744], ["C", 0.5, 1.0, 0.1744], ["C", 0.6667, 0.3333, 0.1744], ["C", 0.8333, 0.6667, 0.1744], ["C", 0.8333, 0.1667, 0.1744], ["Si", 1.0, 0.5, 0.2148], ["Si", 0.1667, 0.8333, 0.2148], ["Si", 0.0, 0.0, 0.2148], ["Si", 0.1667, 0.3333, 0.2148], ["Si", 0.3333, 0.6667, 0.2148], ["Si", 0.3333, 0.1667, 0.2148], ["Si", 0.5, 0.5, 0.2148], ["Si", 0.6667, 0.8333, 0.2148], ["Si", 0.5, 1.0, 0.2148], ["Si", 0.6667, 0.3333, 0.2148], ["Si", 0.8333, 0.6667, 0.2148], ["Si", 0.8333, 0.1667, 0.2148], ["C", 0.1667, 0.6667, 0.2283], ["C", 0.3333, 0.0, 0.2283], ["C", 0.1667, 0.1667, 0.2283], ["C", 0.3333, 0.5, 0.2283], ["C", 0.5, 0.8333, 0.2283], ["C", 0.5, 0.3333, 0.2283], ["C", 0.6667, 0.6667, 0.2283], ["C", 0.8333, 0.0, 0.2283], ["C", 0.6667, 0.1667, 0.2283], ["C", 0.8333, 0.5, 0.2283], ["C", 0.0, 0.8333, 0.2283], ["C", 0.0, 0.3333, 0.2283], ["H", 0.1667, 0.6667, 0.2511], ["H", 0.3333, 0.0, 0.2511], ["H", 0.1667, 0.1667, 0.2511], ["H", 0.3333, 0.5, 0.2511], ["H", 0.5, 0.8333, 0.2511], ["H", 0.5, 0.3333, 0.2511], ["H", 0.6667, 0.6667, 0.2511], ["H", 0.8333, 0.0, 0.2511], ["H", 0.6667, 0.1667, 0.2511], ["H", 0.8333, 0.5, 0.2511], ["H", 0.0, 0.8333, 0.2511], ["H", 0.0, 0.3333, 0.2511], ["O", 0.5026, 0.1592, 0.7881], ["O", 0.5236, 0.439, 0.8949], ["Lu", 0.144, 0.0324, 0.647], ["O", 0.2495, 0.4228, 0.9068], ["Lu", 0.4514, 0.2266, 0.8735], ["O", 0.4355, 0.8421, 0.7887], ["Lu", 0.4418, 0.5716, 0.8724], ["O", 0.8878, 0.663, 0.6904], ["O", 0.6161, 0.4817, 0.7383], ["O", 0.5196, 0.1414, 0.9088], ["O", 0.7917, 0.8501, 0.7955], ["Lu", 0.1174, 0.4364, 0.7394], ["O", 0.9915, 0.9982, 0.8592], ["N", 0.9679, 0.2103, 0.7318], ["Lu", 0.878, 0.0313, 0.7649], ["Lu", 0.768, 0.5696, 0.8715], ["N", 0.0028, 0.5079, 0.6235], ["Lu", 0.639, 0.8501, 0.823], ["O", 0.8158, 0.6676, 0.6199], ["Lu", 0.7741, 0.1372, 0.7073], ["O", 0.2282, 0.945, 0.6779], ["N", 0.6875, 0.3427, 0.8518], ["Lu", 0.4551, 0.7683, 0.7097], ["O", 0.0173, 0.342, 0.8509], ["O", 0.2406, 0.4052, 0.708], ["O", 0.3234, 0.1614, 0.6177], ["Lu", 0.3101, 0.8397, 0.6468], ["O", 0.5346, 0.0179, 0.6784], ["O", 0.1734, 0.8037, 0.9109], ["Lu", 0.363, 0.3286, 0.933], ["O", 0.0246, 0.5809, 0.7352], ["Lu", 0.7689, 0.4508, 0.7155], ["Lu", 0.1263, 0.1666, 0.7086], ["Lu", 0.0998, 0.5607, 0.8361], ["O", 0.9642, 0.0173, 0.6773], ["O", 0.9998, 0.5145, 0.9641], ["Lu", 0.1939, 0.7191, 0.7671], ["N", 0.677, 0.7172, 0.8526], ["Lu", 0.1083, 0.893, 0.879], ["O", 0.3305, 0.2028, 0.738], ["Lu", 0.3632, 0.8934, 0.8292], ["O", 0.3014, 0.0149, 0.8541], ["Lu", 0.4745, 0.3311, 0.6429], ["O", 0.0148, 0.9371, 0.7329], ["O", 0.831, 0.6759, 0.965], ["Lu", 0.6688, 0.1508, 0.6428], ["O", 0.5888, 0.0117, 0.8391], ["O", 0.4895, 0.9929, 0.6186], ["O", 0.625, 0.402, 0.6802], ["Lu", 0.9683, 0.6665, 0.9344], ["Lu", 0.1046, 0.2157, 0.8822], ["Lu", 0.5584, 0.0191, 0.7598], ["O", 0.8453, 0.1756, 0.9649], ["O", 0.4967, 0.4957, 0.9642], ["Lu", 0.0301, 0.3562, 0.6457], ["N", 0.3212, 0.229, 0.6773], ["O", 0.3041, 0.9104, 0.7366], ["O", 0.6789, 0.8584, 0.6184], ["Lu", 0.4582, 0.4484, 0.7037], ["O", 0.2364, 0.1298, 0.9048], ["O", 0.1814, 0.3332, 0.9639], ["Lu", 0.8097, 0.8285, 0.7019], ["O", 0.4966, 0.0052, 0.9642], ["O", 0.6393, 0.2102, 0.7281], ["N", 0.6617, 0.3304, 0.623], ["Lu", 0.1123, 0.7649, 0.7048], ["O", 0.5557, 0.7513, 0.9017], ["Lu", 0.1856, 0.0155, 0.7642], ["O", 0.1713, 0.3227, 0.6197], ["O", 0.8632, 0.1246, 0.8965], ["O", 0.1525, 0.8394, 0.9653], ["Lu", 0.1659, 0.2936, 0.8146], ["Lu", 0.53, 0.6927, 0.9438], ["Lu", 0.975, 0.8823, 0.8194], ["O", 0.855, 0.18, 0.62], ["O", 0.844, 0.3086, 0.674], ["Lu", 0.3705, 0.6092, 0.792], ["O", 0.2554, 0.7062, 0.6849], ["Lu", 0.8367, 0.5283, 0.6474], ["O", 0.3489, 0.6833, 0.6207], ["Lu", 0.5319, 0.6884, 0.6417], ["O", 0.3317, 0.1615, 0.9639], ["N", 0.6752, 0.9268, 0.7295], ["Lu", 0.4835, 0.3325, 0.7694], ["Lu", 0.1556, 0.4876, 0.9403], ["O", 0.8911, 0.4819, 0.9019], ["O", 0.6852, 0.8591, 0.9663], ["O", 0.6669, 0.3321, 0.9646], ["Lu", 0.6759, 0.1735, 0.9419], ["O", 0.3691, 0.4112, 0.7913], ["N", 0.3391, 0.6714, 0.8386], ["Lu", 0.3213, 0.9869, 0.9354], ["O", 0.7439, 0.1002, 0.7863], ["O", 0.3362, 0.6423, 0.7463], ["Lu", 0.8305, 0.2935, 0.8786], ["O", 0.9995, 0.7057, 0.8473], ["Lu", 0.6736, 0.2038, 0.8167], ["Lu", 0.415, 0.1102, 0.7017], ["O", 0.8845, 0.7627, 0.9013], ["N", 0.1525, 0.8582, 0.6223], ["O", 0.4974, 0.5078, 0.6185], ["N", 0.5679, 0.6746, 0.6864], ["O", 0.2839, 0.3145, 0.8524], ["N", 0.1381, 0.5068, 0.7914], ["Lu", 0.7802, 0.8818, 0.8882], ["N", 0.079, 0.0902, 0.7925], ["O", 0.1556, 0.8507, 0.7953], ["N", 0.3301, 0.6598, 0.9615]]}, "structure_after_r2scan": {"lattice_angstrom": [[9.228, 5.328, 0.0], [-9.228, 5.328, 0.0], [0.0, 0.0, 46.88]], "sites_fractional": [["Si", 0.0016, 0.504, 0.587], ["Si", 0.1642, 0.8353, 0.5871], ["Si", 0.9985, 0.999, 0.5762], ["Si", 0.1659, 0.332, 0.585], ["Si", 0.3347, 0.6673, 0.5846], ["Si", 0.3293, 0.1606, 0.5834], ["Si", 0.4973, 0.498, 0.5832], ["Si", 0.6672, 0.8368, 0.5844], ["Si", 0.497, 0.9986, 0.5841], ["Si", 0.6662, 0.3332, 0.5865], ["Si", 0.827, 0.6673, 0.585], ["Si", 0.8367, 0.1719, 0.5854], ["C", 0.1675, 0.6691, 0.5724], ["C", 0.3312, 0.998, 0.5707], ["C", 0.1658, 0.1664, 0.5702], ["C", 0.3312, 0.4986, 0.5712], ["C", 0.5001, 0.8341, 0.5708], ["C", 0.4978, 0.3307, 0.5715], ["C", 0.6633, 0.6676, 0.5709], ["C", 0.8334, 0.0035, 0.5711], ["C", 0.6672, 0.1665, 0.572], ["C", 0.8326, 0.5017, 0.5722], ["C", 0.9965, 0.8311, 0.571], ["C", 0.0012, 0.3359, 0.5717], ["Si", 0.167, 0.6672, 0.5318], ["Si", 0.3332, 0.999, 0.5309], ["Si", 0.167, 0.1672, 0.5297], ["Si", 0.3324, 0.5001, 0.531], ["Si", 0.4995, 0.833, 0.5309], ["Si", 0.5003, 0.3326, 0.5311], ["Si", 0.6655, 0.6663, 0.5309], ["Si", 0.8326, 0.0007, 0.53], ["Si", 0.667, 0.1673, 0.5315], ["Si", 0.8329, 0.4997, 0.5318], ["Si", 0.9996, 0.8319, 0.5302], ["Si", 0.0002, 0.3347, 0.5314], ["C", 0.1667, 0.5, 0.5175], ["C", 0.3333, 0.8333, 0.5175], ["C", 0.1667, 1.0, 0.5175], ["C", 0.3333, 0.3333, 0.5175], ["C", 0.5, 0.6667, 0.5175], ["C", 0.5, 0.1667, 0.5175], ["C", 0.6667, 0.5, 0.5175], ["C", 0.8333, 0.8333, 0.5175], ["C", 0.6667, 1.0, 0.5175], ["C", 0.8333, 0.3333, 0.5175], ["C", 0.0, 0.6667, 0.5175], ["C", 0.0, 0.1667, 0.5175], ["Si", 0.1667, 0.5, 0.4771], ["Si", 0.3333, 0.8333, 0.4771], ["Si", 0.1667, 1.0, 0.4771], ["Si", 0.3333, 0.3333, 0.4771], ["Si", 0.5, 0.6667, 0.4771], ["Si", 0.5, 0.1667, 0.4771], ["Si", 0.6667, 0.5, 0.4771], ["Si", 0.8333, 0.8333, 0.4771], ["Si", 0.6667, 1.0, 0.4771], ["Si", 0.8333, 0.3333, 0.4771], ["Si", 0.0, 0.6667, 0.4771], ["Si", 0.0, 0.1667, 0.4771], ["C", 0.1667, 0.6667, 0.4637], ["C", 0.3333, 0.0, 0.4637], ["C", 0.1667, 0.1667, 0.4637], ["C", 0.3333, 0.5, 0.4637], ["C", 0.5, 0.8333, 0.4637], ["C", 0.5, 0.3333, 0.4637], ["C", 0.6667, 0.6667, 0.4637], ["C", 0.8333, 0.0, 0.4637], ["C", 0.6667, 0.1667, 0.4637], ["C", 0.8333, 0.5, 0.4637], ["C", 0.0, 0.8333, 0.4637], ["C", 0.0, 0.3333, 0.4637], ["Si", 0.1667, 0.6667, 0.4234], ["Si", 0.3333, 0.0, 0.4234], ["Si", 0.1667, 0.1667, 0.4234], ["Si", 0.3333, 0.5, 0.4234], ["Si", 0.5, 0.8333, 0.4234], ["Si", 0.5, 0.3333, 0.4234], ["Si", 0.6667, 0.6667, 0.4234], ["Si", 0.8333, 0.0, 0.4234], ["Si", 0.6667, 0.1667, 0.4234], ["Si", 0.8333, 0.5, 0.4234], ["Si", 0.0, 0.8333, 0.4234], ["Si", 0.0, 0.3333, 0.4234], ["C", 1.0, 0.5, 0.4101], ["C", 0.1667, 0.8333, 0.4101], ["C", 0.0, 0.0, 0.4101], ["C", 0.1667, 0.3333, 0.4101], ["C", 0.3333, 0.6667, 0.4101], ["C", 0.3333, 0.1667, 0.4101], ["C", 0.5, 0.5, 0.4101], ["C", 0.6667, 0.8333, 0.4101], ["C", 0.5, 1.0, 0.4101], ["C", 0.6667, 0.3333, 0.4101], ["C", 0.8333, 0.6667, 0.4101], ["C", 0.8333, 0.1667, 0.4101], ["Si", 1.0, 0.5, 0.3697], ["Si", 0.1667, 0.8333, 0.3697], ["Si", 0.0, 0.0, 0.3697], ["Si", 0.1667, 0.3333, 0.3697], ["Si", 0.3333, 0.6667, 0.3697], ["Si", 0.3333, 0.1667, 0.3697], ["Si", 0.5, 0.5, 0.3697], ["Si", 0.6667, 0.8333, 0.3697], ["Si", 0.5, 1.0, 0.3697], ["Si", 0.6667, 0.3333, 0.3697], ["Si", 0.8333, 0.6667, 0.3697], ["Si", 0.8333, 0.1667, 0.3697], ["C", 0.1667, 0.6667, 0.3563], ["C", 0.3333, 0.0, 0.3563], ["C", 0.1667, 0.1667, 0.3563], ["C", 0.3333, 0.5, 0.3563], ["C", 0.5, 0.8333, 0.3563], ["C", 0.5, 0.3333, 0.3563], ["C", 0.6667, 0.6667, 0.3563], ["C", 0.8333, 0.0, 0.3563], ["C", 0.6667, 0.1667, 0.3563], ["C", 0.8333, 0.5, 0.3563], ["C", 0.0, 0.8333, 0.3563], ["C", 0.0, 0.3333, 0.3563], ["H", 0.1667, 0.6667, 0.3335], ["H", 0.3333, 0.0, 0.3335], ["H", 0.1667, 0.1667, 0.3335], ["H", 0.3333, 0.5, 0.3335], ["H", 0.5, 0.8333, 0.3335], ["H", 0.5, 0.3333, 0.3335], ["H", 0.6667, 0.6667, 0.3335], ["H", 0.8333, 0.0, 0.3335], ["H", 0.6667, 0.1667, 0.3335], ["H", 0.8333, 0.5, 0.3335], ["H", 0.0, 0.8333, 0.3335], ["H", 0.0, 0.3333, 0.3335], ["Si", 0.9995, 0.4999, 0.0001], ["Si", 0.1686, 0.836, 0.0008], ["Si", 0.0003, 0.9996, 0.0075], ["Si", 0.1697, 0.3324, 0.9995], ["Si", 0.3281, 0.6627, 0.9969], ["Si", 0.3371, 0.1641, 0.9997], ["Si", 0.4999, 0.501, 0.9997], ["Si", 0.6692, 0.8353, 0.9999], ["Si", 0.5055, 0.0016, 0.9994], ["Si", 0.6661, 0.3365, 0.9993], ["Si", 0.8318, 0.6675, 0.9996], ["Si", 0.8382, 0.17, 0.9997], ["C", 0.166, 0.6676, 0.0131], ["C", 0.337, 0.0002, 0.0135], ["C", 0.1696, 0.1658, 0.0132], ["C", 0.3335, 0.4995, 0.013], ["C", 0.4994, 0.8318, 0.0123], ["C", 0.4991, 0.3339, 0.0131], ["C", 0.6665, 0.6671, 0.0133], ["C", 0.8345, 0.0018, 0.0139], ["C", 0.6699, 0.1696, 0.013], ["C", 0.8332, 0.5011, 0.0133], ["C", 0.0001, 0.8332, 0.0142], ["C", 0.0039, 0.3348, 0.0133], ["Si", 0.1673, 0.6668, 0.0532], ["Si", 0.3347, 0.9999, 0.0535], ["Si", 0.1678, 0.1672, 0.0543], ["Si", 0.3333, 0.5006, 0.0531], ["Si", 0.4988, 0.8321, 0.0528], ["Si", 0.5, 0.3334, 0.0534], ["Si", 0.6657, 0.6659, 0.0534], ["Si", 0.8327, 0.0002, 0.0545], ["Si", 0.6673, 0.1675, 0.0532], ["Si", 0.8328, 0.4997, 0.0534], ["Si", 0.9996, 0.8324, 0.0546], ["Si", 0.001, 0.3343, 0.0534], ["C", 0.1667, 0.5, 0.067], ["C", 0.3333, 0.8333, 0.067], ["C", 0.1667, 1.0, 0.067], ["C", 0.3333, 0.3333, 0.067], ["C", 0.5, 0.6667, 0.067], ["C", 0.5, 0.1667, 0.067], ["C", 0.6667, 0.5, 0.067], ["C", 0.8333, 0.8333, 0.067], ["C", 0.6667, 1.0, 0.067], ["C", 0.8333, 0.3333, 0.067], ["C", 0.0, 0.6667, 0.067], ["C", 0.0, 0.1667, 0.067], ["Si", 0.1667, 0.5, 0.1074], ["Si", 0.3333, 0.8333, 0.1074], ["Si", 0.1667, 1.0, 0.1074], ["Si", 0.3333, 0.3333, 0.1074], ["Si", 0.5, 0.6667, 0.1074], ["Si", 0.5, 0.1667, 0.1074], ["Si", 0.6667, 0.5, 0.1074], ["Si", 0.8333, 0.8333, 0.1074], ["Si", 0.6667, 1.0, 0.1074], ["Si", 0.8333, 0.3333, 0.1074], ["Si", 0.0, 0.6667, 0.1074], ["Si", 0.0, 0.1667, 0.1074], ["C", 0.1667, 0.6667, 0.1209], ["C", 0.3333, 0.0, 0.1209], ["C", 0.1667, 0.1667, 0.1209], ["C", 0.3333, 0.5, 0.1209], ["C", 0.5, 0.8333, 0.1209], ["C", 0.5, 0.3333, 0.1209], ["C", 0.6667, 0.6667, 0.1209], ["C", 0.8333, 0.0, 0.1209], ["C", 0.6667, 0.1667, 0.1209], ["C", 0.8333, 0.5, 0.1209], ["C", 0.0, 0.8333, 0.1209], ["C", 0.0, 0.3333, 0.1209], ["Si", 0.1667, 0.6667, 0.1611], ["Si", 0.3333, 0.0, 0.1611], ["Si", 0.1667, 0.1667, 0.1611], ["Si", 0.3333, 0.5, 0.1611], ["Si", 0.5, 0.8333, 0.1611], ["Si", 0.5, 0.3333, 0.1611], ["Si", 0.6667, 0.6667, 0.1611], ["Si", 0.8333, 0.0, 0.1611], ["Si", 0.6667, 0.1667, 0.1611], ["Si", 0.8333, 0.5, 0.1611], ["Si", 0.0, 0.8333, 0.1611], ["Si", 0.0, 0.3333, 0.1611], ["C", 1.0, 0.5, 0.1744], ["C", 0.1667, 0.8333, 0.1744], ["C", 0.0, 0.0, 0.1744], ["C", 0.1667, 0.3333, 0.1744], ["C", 0.3333, 0.6667, 0.1744], ["C", 0.3333, 0.1667, 0.1744], ["C", 0.5, 0.5, 0.1744], ["C", 0.6667, 0.8333, 0.1744], ["C", 0.5, 1.0, 0.1744], ["C", 0.6667, 0.3333, 0.1744], ["C", 0.8333, 0.6667, 0.1744], ["C", 0.8333, 0.1667, 0.1744], ["Si", 1.0, 0.5, 0.2148], ["Si", 0.1667, 0.8333, 0.2148], ["Si", 0.0, 0.0, 0.2148], ["Si", 0.1667, 0.3333, 0.2148], ["Si", 0.3333, 0.6667, 0.2148], ["Si", 0.3333, 0.1667, 0.2148], ["Si", 0.5, 0.5, 0.2148], ["Si", 0.6667, 0.8333, 0.2148], ["Si", 0.5, 1.0, 0.2148], ["Si", 0.6667, 0.3333, 0.2148], ["Si", 0.8333, 0.6667, 0.2148], ["Si", 0.8333, 0.1667, 0.2148], ["C", 0.1667, 0.6667, 0.2283], ["C", 0.3333, 0.0, 0.2283], ["C", 0.1667, 0.1667, 0.2283], ["C", 0.3333, 0.5, 0.2283], ["C", 0.5, 0.8333, 0.2283], ["C", 0.5, 0.3333, 0.2283], ["C", 0.6667, 0.6667, 0.2283], ["C", 0.8333, 0.0, 0.2283], ["C", 0.6667, 0.1667, 0.2283], ["C", 0.8333, 0.5, 0.2283], ["C", 0.0, 0.8333, 0.2283], ["C", 0.0, 0.3333, 0.2283], ["H", 0.1667, 0.6667, 0.2511], ["H", 0.3333, 0.0, 0.2511], ["H", 0.1667, 0.1667, 0.2511], ["H", 0.3333, 0.5, 0.2511], ["H", 0.5, 0.8333, 0.2511], ["H", 0.5, 0.3333, 0.2511], ["H", 0.6667, 0.6667, 0.2511], ["H", 0.8333, 0.0, 0.2511], ["H", 0.6667, 0.1667, 0.2511], ["H", 0.8333, 0.5, 0.2511], ["H", 0.0, 0.8333, 0.2511], ["H", 0.0, 0.3333, 0.2511], ["O", 0.5021, 0.0908, 0.7923], ["O", 0.5575, 0.4071, 0.894], ["Lu", 0.142, 0.0045, 0.6504], ["O", 0.2784, 0.401, 0.9076], ["Lu", 0.4751, 0.1874, 0.8738], ["O", 0.4532, 0.7878, 0.7867], ["Lu", 0.4491, 0.5154, 0.8737], ["O", 0.8828, 0.5989, 0.6903], ["O", 0.6168, 0.4104, 0.7368], ["O", 0.5454, 0.1177, 0.9096], ["O", 0.7598, 0.7943, 0.7964], ["Lu", 0.1208, 0.371, 0.7444], ["O", 0.0214, 0.946, 0.8624], ["N", 0.975, 0.1541, 0.7316], ["Lu", 0.8756, 0.9733, 0.7664], ["Lu", 0.7829, 0.5222, 0.8713], ["N", 0.0014, 0.5032, 0.6234], ["Lu", 0.6169, 0.7859, 0.8286], ["O", 0.8178, 0.6745, 0.6196], ["Lu", 0.812, 0.0667, 0.7016], ["O", 0.2131, 0.8993, 0.6806], ["N", 0.7128, 0.2989, 0.8527], ["Lu", 0.4581, 0.7287, 0.708], ["O", 0.0511, 0.3027, 0.8502], ["O", 0.2745, 0.3232, 0.7281], ["O", 0.309, 0.1515, 0.618], ["Lu", 0.3135, 0.8186, 0.6458], ["O", 0.518, 0.9546, 0.6755], ["O", 0.199, 0.782, 0.9137], ["Lu", 0.4053, 0.3259, 0.934], ["O", 0.0459, 0.5278, 0.7354], ["Lu", 0.7647, 0.3663, 0.7117], ["Lu", 0.137, 0.1038, 0.7139], ["Lu", 0.1422, 0.5182, 0.8333], ["O", 0.9419, 0.9655, 0.6819], ["O", 0.9968, 0.497, 0.965], ["Lu", 0.2291, 0.6712, 0.7647], ["N", 0.7283, 0.688, 0.8525], ["Lu", 0.1309, 0.8287, 0.8764], ["O", 0.3166, 0.0957, 0.7407], ["Lu", 0.3867, 0.8928, 0.8207], ["O", 0.3278, 0.9724, 0.8549], ["Lu", 0.4636, 0.3114, 0.6434], ["O", 0.9938, 0.8684, 0.7366], ["O", 0.8442, 0.68, 0.9655], ["Lu", 0.6627, 0.1486, 0.646], ["O", 0.6115, 0.9778, 0.8377], ["O", 0.4904, 0.9928, 0.6191], ["O", 0.5991, 0.2955, 0.6802], ["Lu", 0.9987, 0.6712, 0.9402], ["Lu", 0.1332, 0.1672, 0.8841], ["Lu", 0.5795, 0.9699, 0.7574], ["O", 0.8456, 0.1708, 0.9655], ["O", 0.5006, 0.5039, 0.9641], ["Lu", 0.0317, 0.3543, 0.6458], ["N", 0.3068, 0.192, 0.6787], ["O", 0.3273, 0.8361, 0.7312], ["O", 0.6789, 0.8506, 0.6188], ["Lu", 0.463, 0.4021, 0.7056], ["O", 0.2785, 0.1157, 0.907], ["O", 0.176, 0.3191, 0.9648], ["Lu", 0.8051, 0.7632, 0.7049], ["O", 0.5141, 0.0151, 0.9645], ["O", 0.6274, 0.145, 0.728], ["N", 0.6606, 0.3289, 0.6231], ["Lu", 0.1159, 0.6957, 0.703], ["O", 0.5739, 0.7092, 0.8997], ["Lu", 0.1585, 0.9344, 0.768], ["O", 0.1648, 0.3155, 0.6195], ["O", 0.8955, 0.0699, 0.8939], ["O", 0.1606, 0.8451, 0.9662], ["Lu", 0.1859, 0.2408, 0.8155], ["Lu", 0.5158, 0.6919, 0.9428], ["Lu", 0.9319, 0.8101, 0.8247], ["O", 0.8457, 0.1759, 0.6208], ["O", 0.8515, 0.267, 0.6776], ["Lu", 0.4051, 0.5511, 0.7877], ["O", 0.2515, 0.6451, 0.6793], ["Lu", 0.8384, 0.5292, 0.6444], ["O", 0.3529, 0.6722, 0.6197], ["Lu", 0.5352, 0.6753, 0.6418], ["O", 0.3383, 0.1574, 0.9648], ["N", 0.6838, 0.8737, 0.7286], ["Lu", 0.4796, 0.2522, 0.7669], ["Lu", 0.1422, 0.454, 0.9383], ["O", 0.9111, 0.38, 0.9106], ["O", 0.6815, 0.8456, 0.9656], ["O", 0.6583, 0.3412, 0.9645], ["Lu", 0.7169, 0.219, 0.9403], ["O", 0.3888, 0.3444, 0.792], ["N", 0.3816, 0.6135, 0.8359], ["Lu", 0.3412, 0.9818, 0.9361], ["O", 0.7684, 0.0826, 0.7823], ["O", 0.3575, 0.5884, 0.7434], ["Lu", 0.8569, 0.2346, 0.8773], ["O", 0.0136, 0.6478, 0.8474], ["Lu", 0.7008, 0.169, 0.8157], ["Lu", 0.4203, 0.0589, 0.7014], ["O", 0.9063, 0.7044, 0.9016], ["N", 0.1551, 0.8469, 0.6227], ["O", 0.4939, 0.4945, 0.6186], ["N", 0.5662, 0.6196, 0.6853], ["O", 0.3086, 0.2695, 0.8536], ["N", 0.1692, 0.4488, 0.7909], ["Lu", 0.8071, 0.8325, 0.8909], ["N", 0.0675, 0.0231, 0.7956], ["O", 0.1828, 0.7895, 0.7953], ["N", 0.3126, 0.6441, 0.9606]]}, "definitions": "The barrier for holes is the channel's valence edge less the insulator's, and that for electrons is the insulator's conduction edge less the channel's. By our own rule, the glass's valence edge passes over one filled level for every 20 anions, which in oxides usually puts it 0.2 to 0.7 eV under the highest, and with nitrogen can put it further. Its conduction edge passes over up to as many empty levels that are spread over fewer than ten atoms.", "run_times": ["r²SCAN and HSE06 on the channel's crystal (8 atoms): 8 s on 16 vCPUs (Intel Xeon).", "melt, quench and vibrations of the glass with PET-MAD, 6 runs (104 atoms): 1,142 to 2,724 s each on 4 vCPUs (AMD EPYC, Intel Xeon).", "r²SCAN relaxation of the glass in the DFT code, 6 runs (104 atoms): 261 to 567 s each on 16 vCPUs (AMD EPYC, Intel Xeon).", "levels of the glass in the DFT code, once with HSE06 and twice with dielectric-dependent PBE0, 6 runs (104 atoms): 663 to 1,160 s each on 16 vCPUs (AMD EPYC, Intel Xeon).", "melt and quench of the insulator on the channel with PET-MAD, 10 runs (276 atoms): 730 to 1,706 s each on 16 vCPUs (AMD EPYC, Intel Xeon).", "r²SCAN relaxation of the stack in the DFT code, 10 runs (372 atoms): 313 to 603 s each on 16 vCPUs (AMD EPYC, Intel Xeon)."]}